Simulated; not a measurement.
{"formula": "LaY3O6", "space_group": "C2", "property": "point defect", "of": {"defect": "Mg on Y's site", "site": ["Y", "4c", 0.2415, 0.2789, 0.7386]}, "method": {"name": "HSE06 supercell at one k-point, with the atoms held where r²SCAN left them after a search in PBEsol, and corrected for its size", "program": "VASP 6.6.1, with our DFT code for the band gap and the permittivities, and pydefect 0.10.1 for the correction", "known_error": "Only two deep acceptors' levels were checked, which were 0.06 and 0.13 eV deeper than measured; it binds localised holes less deeply than our study in r²SCAN, by up to 2 eV in the widest gaps."}, "notes": ["This Mg has no valence electron left to give once the defect's charge is −1, so at +1 the further holes are on the host's atoms. Only the nearest neighbours are listed, so longer bonds may be left out.", "The remaining notes are on the crystal's structure and ground state.", "The gap in r²SCAN is typically 20 to 30% too narrow, by our tests."], "caution": "Some of these results are doubtful; see the notes after them.", "values": {"host_band_gap_eV": 5.19, "stable_charges": [1, -1], "transition_levels": [{"charges": "+1/-1", "above_valence_band_eV": 0.99, "below_conduction_band_eV": 4.2}]}, "structure": {"cell": {"a": 15.293, "b": 10.789, "c": 10.785, "beta": 134.85}, "sites": [["La", "2a", 0, 0, 0], ["La", "2a", 0, 0.4939, 0], ["La", "4c", 0.03, 0.7764, 0.2831], ["Y", "2b", 0, 0.0609, 0.5], ["Y", "2b", 0, 0.5543, 0.5], ["Y", "4c", 0.0344, 0.2758, 0.7812], ["Y", "4c", 0.2415, 0.2789, 0.7386], ["Y", "4c", 0.2485, 0.5261, 0.9667], ["Y", "4c", 0.2487, 0.0262, 0.5339], ["Y", "4c", 0.2497, 0.2742, 0.249], ["O", "4c", 0.1056, 0.4049, 0.7045], ["O", "4c", 0.114, 0.1517, 0.0087], ["O", "4c", 0.1152, 0.1755, 0.4747], ["O", "4c", 0.1156, 0.9096, 0.5266], ["O", "4c", 0.1232, 0.3699, 0.2684], ["O", "4c", 0.1227, 0.6482, 0.2189], ["O", "4c", 0.123, 0.6698, 0.7568], ["O", "4c", 0.1317, 0.8761, 0.993], ["O", "4c", 0.1519, 0.1361, 0.7811], ["O", "4c", 0.1534, 0.6302, 0.5256], ["O", "4c", 0.1565, 0.4112, 0.0219], ["O", "4c", 0.1591, 0.9171, 0.2917]], "relaxed_in": "r²SCAN", "starting_structure": "a guess, made by putting other elements into another crystal's structure, and relaxing or resizing it with learned potentials"}, "ground_state": {"method": "r²SCAN", "program": "our DFT code", "energy_above_hull_meV_per_atom": 22, "magnetic_order": "none"}, "notes_on_the_results": {"notes": ["Charges from +3 to −1 were calculated, in a supercell of 80 atoms whose images lie 10.8 Å apart. There, at one mean-value k-point, away from Γ, VASP relaxed 16 defect structures with PBEsol, and then, with r²SCAN, the best at each charge that the defect held. A relaxation stops, often at its first step in the second functional, once it is predicted to gain under 4 meV more in the first or 8 meV in the second, and that gain is counted. One that runs out of steps may have up to 50 meV left. The size correction (after Kumagai and Oba) uses a static permittivity of 14.0 to 14.2 by axis. Of three sites it is on the one that is lowest at a charge of −1, by 0.05 and 0.07 eV in PBEsol. Its other charges were started only there, and on another site its levels may differ. Of the seven sites that Y has, only three were calculated.", "VASP then ran HSE06 on three of the defect's structures and on the perfect cell, with the atoms held. Those are the states that were stable in r²SCAN or might become so, and the hybrid hasn't tested any other charge. The valence-band top is the perfect cell's highest level, moved by r²SCAN's step from its k-point to the true top, and the gap of 5.2 eV is HSE06's by our DFT code.", "As the Fermi level rises through the gap, the defect's charge goes from +1 to −1. (+1/−1) lies 0.99 eV above the valence-band top and 4.20 eV below the conduction-band bottom. It takes more than one electron at once (negative U), and there the charge 0 lies 0.18 eV higher.", "Counting from the valence-band top, the study from r²SCAN's energies, in the same gap, has (+1/0) unsettled at 0.69 eV; (0/−1) at 1.12 eV. That study's energy at a charge of 0 isn't plain r²SCAN's, whose self-interaction tends to spread a carrier. The trapped hole's energy is taken from its orbital, as calculated in the same structure without that carrier.", "At a charge of −1, it has 6 O at 2.19 to 2.32 Å, where Y had 6 O at 2.27 to 2.31 Å. At a charge of +1, it has 6 O at 2.03 to 2.37 Å, where Y had 6 O at 2.27 to 2.31 Å, and lies 0.3 Å off the site, and 2 O atoms have moved 0.7 Å towards the defect's site, and two O have formed a bond of 1.55 Å.", "At a charge of +1, HSE06 leaves a force of 0.9 eV/Å, net of any in the perfect cell, on an atom, so that state might gain up to some tenths of an eV by relaxing. With self-interaction taken out, the study in r²SCAN traps a hole 1.12 eV from the valence-band top, at a charge of 0. Methods can differ by half an eV or more on such a carrier, even on one structure.", "Much of the conduction-band bottom lies on La, whose 4f levels r²SCAN misplaces, so the defect's levels are less sure than usual.", "HSE06 often makes so wide a gap too narrow, by a few tenths of an eV or, in the widest, by over 2 eV, so levels may lie further from one edge or both than is given, and one just inside the true gap may be missed."]}, "run_times": {"this_property": ["Our DFT code, r²SCAN single point (40 atoms, 24 k-points): 25 s on 16 vCPUs (Intel Xeon).", "Our DFT code, HSE06 single point with band energies (40 atoms, 2×2×2 k-mesh, bands at 1 k-point): 6.3 min on 16 vCPUs (Intel Xeon).", "Our DFT code, r²SCAN single point with band energies (40 atoms, 3×3×3 k-mesh, bands at 4 k-points): 33 s on 16 vCPUs (Intel Xeon).", "Our DFT code, r²SCAN DFPT Γ-point phonons, permittivity and Born charges with their ground state (40 atoms, 24 k-points, further k-points of its own for the field's response): 4.6 min on 16 vCPUs (AMD EPYC).", "pydefect, finite-size charge corrections, 24 runs: 2 to 8 s each on 4 vCPUs, summing to 73 s.", "Its runs, timed or not, include those on the perfect crystal, and the semilocal search for the defect's structures."]}}